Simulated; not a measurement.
{"formula": "La6MoO12", "space_group": "R-3", "property": "point defect", "of": {"defect": "N on O's site", "site": ["O", "18f", 0.0403, 0.1754, 0.8939]}, "method": {"name": "r²SCAN supercell at one k-point, searched from several starting structures in PBEsol, relaxed in VASP, given its energies by single points in our DFT code, corrected for its size, and set against HSE06's band edges", "program": "VASP 6.6.1 for the supercells' structures, with our DFT code for their energies, our DFT code for the band edges and the permittivity, and pydefect 0.10.1 for the correction", "known_error": "Twenty-four acceptors' levels were 0.26 eV from measured ones on average, and mostly too deep; formation energies were 0.5 eV off for Schottky and Frenkel pairs, nearly all in halides, and a like calculation of neutral oxygen vacancies was 0.8 eV off. All those tests but the oxygen vacancies' had VASP's energies for the supercells, and not our DFT code's. The cells weren't relaxed again in our DFT code, which would usually change the energies only slightly."}, "notes": ["Its structure at a charge of +1 isn't described here, and may differ by bonds that are broken or made. Only the nearest neighbours are listed, so longer bonds may be left out. In such a compound of Mo, HSE06's gap may be too wide as well as too narrow, and the levels' depths err with it. The edges' error also passes into the formation energies of charged states, and of those with a shallow or localised carrier.", "The remaining notes are on the crystal's structure and ground state.", "The gap in r²SCAN is typically 20 to 30% too narrow, by our tests."], "caution": "Some of these results are doubtful; see the notes after them.", "values": {"host_band_gap_eV": 3.72, "stable_charges": null, "transition_levels": [{"charges": "+3/+2", "above_valence_band_eV": null, "below_conduction_band_eV": null}, {"charges": "+2/+1", "above_valence_band_eV": null, "below_conduction_band_eV": null}, {"charges": "+1/-1", "above_valence_band_eV": null, "below_conduction_band_eV": null}], "formation_energy_with_fermi_level_at_valence_band_top_eV": {"+3": null, "+2": null, "+1": null, "-1": 4.11}, "formation_energy_with_fermi_level_in_mid_gap_eV": null, "growth_for_these_energies": {"favours_the_defect": "most", "chemical_potentials_from_elements_at_0_K_eV": {"N": -1.03, "O": -2.94}, "in_equilibrium_with": ["the phases into which the crystal would decompose, in its place", "N₂ gas at 1000 K and 1 bar", "solid La₂MoO₆ from the Materials Project", "solid La₄Mo₂O₁₁ from the Materials Project"]}, "unpaired_electrons": {"+3": null, "+2": null, "+1": 0, "-1": 0}}, "structure": {"cell": {"a": 10.294, "c": 9.939}, "sites": [["La", "18f", 0.0482, 0.2566, 0.6486], ["Mo", "3a", 0, 0, 0], ["O", "18f", 0.0375, 0.2277, 0.4046], ["O", "18f", 0.0403, 0.1754, 0.8939]], "relaxed_in": "r²SCAN", "starting_structure": "a calculated one from the Alexandria database"}, "ground_state": {"method": "r²SCAN", "program": "our DFT code", "energy_above_hull_meV_per_atom": 8, "magnetic_order": "none"}, "notes_on_the_results": {"notes": ["Charges from +3 to −1 were calculated, in a supercell of 57 atoms whose images lie 9.9 Å apart. There, at one mean-value k-point, away from Γ, VASP relaxed 19 defect structures with PBEsol, and then, with r²SCAN, the best at each charge that the defect held. A relaxation stops, often at its first step in the second functional, once it is predicted to gain under 4 meV more in the first or 8 meV in the second, and that gain is counted. One that runs out of steps may have up to 50 meV left. The size correction (after Kumagai and Oba) uses a static permittivity of 22 to 36 by axis. Of two sites it is on the one that is lowest at a charge of −1, by 1.73 eV in PBEsol. Its other charges were started only there, and on another site its levels may differ.", "Aligned by the mean electrostatic potential, HSE06's valence-band top lies 0.66 eV below r²SCAN's, and its conduction-band bottom 0.29 eV above r²SCAN's, whose gap is 2.78 eV with the supercell's settings. Unless it is said below, a deep level stays put while those edges move, so its depth changes by that edge's shift.", "The formation energies and levels are from single points in our DFT code with r²SCAN, at the same k-point, on the structures that VASP relaxed: the perfect cell's and the defect's at charges of +3, +2, +1, 0 and −1, and also as the trapped hole distorts it. The elements' energies are our DFT code's too, as the chemical potentials are. The structures, the spins and the orbitals that decide which states count are VASP's. So are r²SCAN's own gap and band edges above.", "At a charge of −1, it has 1 Mo at 1.74 Å and 3 La at 2.58 to 2.80 Å, where O had 1 Mo at 1.95 Å and 3 La at 2.57 to 2.76 Å. At a charge of +2, with one unpaired electron and 58% of the atoms' spin on one N, it has 1 O at 1.36 Å, 1 Mo at 2.03 Å and 1 La at 2.57 Å, where O had 1 Mo at 1.95 Å and 3 La at 2.57 to 2.76 Å (of which 2 La are now 3.16 to 3.56 Å away), and lies 1.0 Å off the site. At a charge of +3, it has 2 O at 1.39 to 1.50 Å, 1 Mo at 1.98 Å and 1 La at 2.68 Å, where O had 1 Mo at 1.95 Å and 3 La at 2.57 to 2.76 Å (of which 2 La are now 3.04 to 3.91 Å away), and lies 1.3 Å off the site.", "These energies put the crystal 8 meV per atom above its competing phases of other formulas, which is within the functional's error, so it is taken as level with them, which narrows the chemical potentials' range or fixes them.", "These further numbers aren't settled. The distortion that traps the hole costs 1.11 eV, so that its light would peak at 1.51 eV.", "The closed shell at a charge of +1 came out unstable beside a stable open one, from whose structure it wasn't started. So a lower form or spin of it may have been missed, and its energy and levels aren't settled. That charge may be the lowest in mid-gap, so the energy there isn't settled.", "These numbers aren't settled, and are only for information. With the Fermi level at the valence-band top, the formation energy came out at 1.18 eV at a charge of +1.", "With the Fermi level at the valence-band top, the formation energy is 3.02 eV at a charge of 0. By these runs that charge is never stable.", "N₂ and O₂ are taken as no richer than at 1000 K and 1 bar, and all else is at 0 K. With the Fermi level near enough to the valence-band top its energy is below zero, so it would form until it had pushed the Fermi level back.", "With two or more holes, this defect may have a lower structure than the search found, since the atoms around it can then bond or move in more ways than were tried. So the values that this is likeliest to change aren't given, and the others are for the structures that were found."]}, "run_times": {"this_property": ["Our DFT code, r²SCAN single point, 8 runs: from 9 s (19 atoms, 54 k-points) to 2.1 min (57 atoms, 1 k-point, spin-polarised, charged cell) on 4 vCPUs (Intel Xeon), summing to 8.9 min.", "Our DFT code, HSE06 single point with band energies (19 atoms, 54 k-points, bands at 2 k-points): 2.5 min on 16 vCPUs (AMD EPYC).", "Our DFT code, r²SCAN single point with band energies, 2 runs (19 atoms, 81 k-points): 19 s (bands at 4 k-points) and 19 s (bands at 13 k-points) on 4 vCPUs (Intel Xeon).", "Our DFT code, r²SCAN DFPT Γ-point phonons, permittivity and Born charges with their ground state (19 atoms, 54 k-points, further k-points of its own for the field's response): 2.0 min on 4 vCPUs (Intel Xeon 6975P-C).", "pydefect, finite-size charge corrections, 30 runs: 2 to 4 s each on 4 vCPUs, summing to 85 s.", "Its runs, timed or not, include those on the perfect crystal, and any on an element, but not those behind its hull of competing phases."]}}